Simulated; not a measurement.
{"formula": "Ca3Ir3Zn", "space_group": "Cmcm", "property": "surface energy and work function", "of": {"face": "(1 0 0)", "termination": "Ca3Ir3Zn, with Ca3Ir3Zn at 2.18 Å beneath it as cut"}, "method": {"name": "r²SCAN on a slab", "program": "dft", "known_error": "In our r²SCAN tests, work functions were 0.2 eV too low on average and up to 0.7 (37 faces of 16 crystals), and five elements' mean surface energies within 21% of measurement; compounds' are untested."}, "notes": ["The surface stress is rough: in our test on one face of a metal, it went from 0.8 to 1.9 N/m with the mesh and the thickness.", "The cut breaks 20.3 Ca–Ir (2.96 to 3.18 Å), 8.7 Ca–Ca (3.62 Å), 5.8 Ca–Zn (3.49 Å) and 5.8 Ir–Zn (2.56 Å) bonds per nm², for the two new faces together.", "The slab is bare and stoichiometric. A learned potential (PET-OMat) chose its cut and starting positions, from which r²SCAN relaxed it. A reconstruction may have been missed, and no other thickness was tried.", "The values leave out spin–orbit coupling."], "values": {"surface_energy_J_per_m2": 1.22, "work_function_eV": 3.46, "tensile_surface_stress_averaged_over_directions_N_per_m": 1.2, "outer_atoms_move_out_from_slab_middle_A": {"Ca": 0.05, "Ir": {"least": -0.09, "greatest": 0.02}, "Zn": -0.1}}, "structure": {"cell": {"a": 4.354, "b": 10.401, "c": 13.251}, "sites": [["Ca", "4c", 0, 0.0132, 0.25], ["Ca", "8f", 0, 0.2763, 0.6069], ["Ir", "4c", 0, 0.321, 0.25], ["Ir", "8f", 0, 0.4343, 0.0868], ["Zn", "4a", 0, 0, 0]], "relaxed_in": "r²SCAN", "starting_structure": "a calculated one from the Alexandria database", "slab": {"atoms": 70, "thickness_A": 10.9, "surface_cell": {"a": 10.4, "b": 13.25, "gamma": 90.0}}}, "ground_state": {"method": "r²SCAN", "program": "dft", "energy_above_hull_meV_per_atom": 22, "magnetic_order": "none"}, "run_times": {"this_property": ["The learned potential PET-OMat, first guess at the structure, which DFT may not use (14 atoms): 11 s on 4 vCPUs (AMD EPYC).", "The learned potential PET-OMat, screening and relaxations of candidate slabs, 3 runs (at most 112 atoms): from 41 s (1 face) to 7.7 min (14 faces) on 16 vCPUs, summing to 9.4 min.", "r²SCAN relaxation in a fixed cell, 4 runs (cell with vacuum): from 35 s (14 atoms, 81 k-points, 5 steps) to 78 s (70 atoms, 12 k-points, 6 steps) on 16 vCPUs (Intel Xeon), summing to 4.2 min.", "r²SCAN single point, 8 runs: from 13 s (14 atoms, 845 k-points) to 92 s (70 atoms, 30 k-points, cell with vacuum) on 16 vCPUs, summing to 6.4 min.", "Together these used 5.3 vCPU-hours.", "These runs were for 4 cuts of its faces together."]}}